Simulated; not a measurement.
{"material": "Pm-3n Nb₃Sn(111) on Pnma TiSi(001)", "family": "joints between two conductors", "design": {"substrate": "TiSi", "film": "Nb3Sn", "fit": 1}, "method": "One abrupt interface between two stoichiometric slabs in vacuum, at 0 K, with the film strained to the substrate. Indices are on the axes of each space group's standard setting. Each crystal was relaxed beforehand in r²SCAN+rVV10 in VASP. The learned potential PET-MAD ranked its faces and endings, and with D3 chose the arrangement, and but for magnetic metals and some other magnets set the film's thinning and inner displacements and each slab's far face, which DFT holds as they are. r²SCAN+rVV10 in our DFT code (PAW, 480 eV, dipole correction) relaxed up to 6 Å on each side of the interface, and the same atoms of each slab alone, for up to three pairs of endings. The values are those of the pair with the highest work of separation less the cost of its two cuts, which is the potential's less what the bare slabs gain in DFT.", "check_against_measurements": {"summary": "The works were compared with published values for 30 pairs. The 6 pairs of solid elements, whose values rest on estimated surface energies, were 0.27 J/m² off (root mean square), but the 24 of a metal on a carbide, nitride or boride, mostly measured as liquid drops and then raised by 28% (the median by which the solid metals' calculated surface energies exceed their liquids' measured surface tensions), were 1.3 J/m² too high on average, and their differences hardly beat predicting none (1.15 against 1.26 J/m²). The work functions of 41 faces, nearly all of elements, were 0.31 eV off, and 0.11 eV too low on average. Works between other compounds, and the distance, are unchecked. About a fifth of the library was added after this comparison: most of its magnets, ordered alloys and semimetals, every crystal of over 24 atoms, and those with Pr, Nd or a noble gas.", "properties": {"work of separation": {"bar": "missed, with an error in a change of 1.18 J/m², against a bar of 0.45 and 1.44 for predicting no change", "least_change_taken_as_resolved": "1.45 J/m²"}, "contact potential": {"bar": "missed, with an error in a change of 0.41 eV, against a bar of 0.30 and 0.82 for predicting no change", "least_change_taken_as_resolved": "0.45 eV"}}}, "warnings": ["Nothing tests how far the two crystals would react in time, or whether this interface could be grown. Other faces, endings or oxygen contents can give very different values."], "substrate": {"formula": "TiSi", "space_group": "Pnma", "lattice_lengths_A": [6.5, 3.627, 4.988], "face": "(001)", "cells_in_the_ending": 1, "outer_planes_before_relaxing": "TiSi, TiSi at 1.2 Å, TiSi at 2.5 Å", "on_the_relaxed_bare_face": "each element's outermost atom lies at a depth of 0.0 Å for Si and 0.1 Å for Ti", "bare_work_function_eV": 3.98}, "film": {"formula": "Nb3Sn", "space_group": "Pm-3n", "lattice_lengths_A": [5.291, 5.291, 5.291], "face": "(111)", "cells_in_the_ending": 1, "outer_planes_before_relaxing": "Nb₃, Sn at 0.8 Å, Nb₃ at 1.5 Å, Sn at 2.3 Å", "on_the_relaxed_bare_face": "each element's outermost atom lies at a depth of 0.0 Å for Nb and 0.5 Å for Sn", "note": "The lattice lengths are the unstrained crystal's, and the bare levels the strained film's.", "bare_work_function_eV": 3.73}, "fit": "1 cell of Nb₃Sn(111) on 2 of TiSi(001), with [1-10] along [010], in 47.1 Å² and 72 atoms; the film is strained by +0.3% and −3.1% in the plane and +1.5% along its normal", "values": {"work_of_separation_J_per_m2": 3.59, "shortest_distance_across_A": 2.46, "contact_potential_eV": -0.25}, "standard_errors": {}, "definitions": {"work_of_separation_J_per_m2": "The energy to part the interface into two relaxed slabs, with the film still strained.", "shortest_distance_across_A": "The shortest distance between an atom of the substrate and one of the film.", "contact_potential_eV": "The film's work function less the substrate's, on the bare faces that join."}, "search": ["the learned potential PET-MAD, with D3's dispersion, relaxed 32 placings of 2 pairs of endings, and has a work of separation of 3.96 J/m² for this one", "TiSi ends, before relaxing and in one cell of its face, in TiSi, TiSi at 1.2 Å, TiSi at 2.5 Å", "Nb₃Sn ends, before relaxing and in one cell of its face, in Nb₃, Sn at 0.8 Å, Nb₃ at 1.5 Å, Sn at 2.3 Å"], "other_endings": ["in the same DFT with Nb₃Sn ending in Sn, Nb₃ at 0.8 Å, Sn at 1.5 Å, Nb₃ at 2.3 Å, which ranks 0.41 J/m² behind: contact potential +0.17 eV and work of separation 3.19 J/m², with a bare work function of 4.15 eV for Nb₃Sn and Nb–Si nearest across (its joined cell's furthest atom, of Nb, moved 0.46 Å)"], "bonding": "shortest distance across 2.46 Å (Nb–Ti, the film's atom first); contacts within 1.17 times their covalent radii and 0.7 Å of both atoms' shortest: Nb–Ti 21.2 per nm² at 2.46–3.43 Å, Nb–Si 17.0 per nm² at 2.53–2.97 Å, Sn–Si 2.1 per nm² at 2.85 Å, Sn–Ti 2.1 per nm² at 3.45 Å", "structure": {"cell_A": [[-7.254, 0.0, 0.0], [-3.627, -6.5, 0.0], [0.0, 0.0, 38.4]], "symbols": "Ti Si Si Ti Ti Si Si Ti Ti Si Si Ti Ti Si Si Ti Ti Si Si Ti Ti Si Si Ti Ti Si Si Ti Ti Si Si Ti Ti Si Si Ti Ti Si Si Ti Sn Nb Nb Nb Sn Nb Nb Nb Sn Nb Nb Nb Sn Nb Nb Nb Sn Nb Nb Nb Sn Nb Nb Nb Sn Nb Nb Nb Sn Nb Nb Nb", "substrate_atoms": 40, "positions_from_the_learned_potential_A": [[-6.35, -4.59, 7.33], [-4.53, -6.28, 7.23], [-4.54, -2.95, 8.16], [-6.35, -1.12, 8.39], [-4.54, -5.34, 9.68], [-6.35, -3.52, 9.71], [-6.35, -0.29, 10.79], [-4.53, -2.1, 10.84], [-6.35, -4.39, 12.13], [-4.53, -6.21, 12.21], [-4.53, -2.96, 13.26], [-6.35, -1.16, 13.33], [-4.51, -5.34, 14.59], [-6.35, -3.55, 14.69], [-6.34, -0.3, 15.72], [-4.54, -2.13, 15.83], [-6.39, -4.41, 17.12], [-4.52, -6.2, 17.08], [-4.64, -3.1, 18.33], [-6.32, -1.08, 18.35], [-2.72, -4.59, 7.33], [-8.16, -6.28, 7.23], [-8.16, -2.95, 8.16], [-2.72, -1.12, 8.39], [-8.16, -5.34, 9.68], [-2.72, -3.52, 9.71], [-2.72, -0.29, 10.79], [-8.16, -2.1, 10.84], [-2.72, -4.39, 12.13], [-8.16, -6.21, 12.21], [-8.16, -2.96, 13.26], [-2.72, -1.17, 13.3], [-8.18, -5.34, 14.59], [-2.72, -3.54, 14.71], [-2.72, -0.28, 15.64], [-8.15, -2.13, 15.86], [-2.67, -4.38, 17.17], [-8.15, -6.23, 17.09], [-8.05, -2.92, 18.45], [-2.71, -1.27, 18.02], [-6.76, -6.05, 31.17], [-5.88, -3.21, 30.27], [-6.0, -0.19, 30.26], [-1.23, -1.82, 30.26], [-3.15, -3.92, 29.64], [-7.61, -4.41, 28.86], [-4.1, -1.18, 28.89], [-4.95, -6.18, 28.87], [-6.78, -1.75, 27.95], [-9.5, -5.53, 27.34], [-2.28, -2.31, 27.31], [-4.96, -3.94, 27.33], [-6.77, -6.1, 26.53], [-0.4, -0.16, 25.74], [-7.65, -3.39, 25.75], [-4.97, -1.77, 25.75], [-3.15, -3.94, 24.97], [-2.25, -1.23, 24.21], [-5.88, -4.48, 24.22], [-8.61, -6.13, 24.22], [-6.79, -1.83, 23.41], [-4.08, -2.38, 22.67], [-4.01, -5.58, 22.72], [-8.6, -3.92, 22.66], [-6.7, -6.0, 21.99], [-6.09, -3.38, 20.63], [-5.9, -0.19, 21.24], [-1.22, -1.73, 20.88], [-3.03, -4.0, 20.43], [-7.93, -5.25, 19.43], [-3.94, -1.35, 20.13], [-4.93, -5.8, 19.55]], "relaxed_positions_A": [[-6.35, -4.59, 7.33], [-4.53, -6.28, 7.23], [-4.54, -2.95, 8.16], [-6.35, -1.12, 8.39], [-4.54, -5.34, 9.68], [-6.35, -3.52, 9.71], [-6.35, -0.29, 10.79], [-4.53, -2.1, 10.84], [-6.35, -4.39, 12.13], [-4.53, -6.21, 12.21], [-4.53, -2.96, 13.26], [-6.35, -1.15, 13.34], [-4.52, -5.35, 14.6], [-6.35, -3.54, 14.71], [-6.34, -0.29, 15.74], [-4.55, -2.13, 15.86], [-6.38, -4.4, 17.14], [-4.52, -6.2, 17.11], [-4.63, -3.12, 18.36], [-6.33, -1.08, 18.36], [-2.72, -4.59, 7.33], [-8.16, -6.28, 7.23], [-8.16, -2.95, 8.16], [-2.72, -1.12, 8.39], [-8.16, -5.34, 9.68], [-2.72, -3.52, 9.71], [-2.72, -0.29, 10.79], [-8.16, -2.1, 10.84], [-2.72, -4.39, 12.13], [-8.16, -6.21, 12.21], [-8.16, -2.96, 13.26], [-2.72, -1.16, 13.31], [-8.18, -5.34, 14.6], [-2.72, -3.53, 14.73], [-2.72, -0.28, 15.66], [-8.16, -2.12, 15.88], [-2.65, -4.38, 17.18], [-8.14, -6.23, 17.13], [-8.06, -2.91, 18.49], [-2.7, -1.25, 18.06], [-6.76, -6.04, 31.27], [-5.88, -3.2, 30.36], [-6.01, -0.18, 30.35], [-1.23, -1.81, 30.36], [-3.15, -3.91, 29.74], [-7.61, -4.4, 28.96], [-4.1, -1.16, 28.99], [-4.95, -6.16, 28.96], [-6.78, -1.74, 28.05], [-9.5, -5.52, 27.44], [-2.29, -2.3, 27.41], [-4.96, -3.93, 27.43], [-6.78, -6.09, 26.62], [-0.4, -0.14, 25.83], [-7.65, -3.37, 25.85], [-4.97, -1.76, 25.84], [-3.15, -3.92, 25.07], [-2.27, -1.24, 24.32], [-5.89, -4.47, 24.31], [-8.62, -6.11, 24.29], [-6.79, -1.81, 23.53], [-4.07, -2.32, 22.78], [-4.01, -5.58, 22.83], [-8.59, -3.9, 22.78], [-6.69, -6.01, 22.05], [-6.1, -3.41, 20.63], [-5.91, -0.2, 21.31], [-1.22, -1.7, 20.97], [-3.06, -3.98, 20.58], [-7.98, -5.24, 19.49], [-3.97, -1.36, 20.17], [-4.88, -5.81, 19.6]], "largest_force_eV_per_A": 0.025}, "run_times": ["structure search with the learned potential PET-MAD and D3 (72 atoms): 197 s on 16 vCPUs (AMD EPYC).", "r²SCAN+rVV10 relaxation of a slab in our DFT code, 5 runs (32 to 72 atoms): 57 to 210 s each on 16 vCPUs (AMD EPYC).", "r²SCAN+rVV10 single point of a slab in our DFT code, 5 runs (32 to 72 atoms): 29 to 208 s each on 16 vCPUs (AMD EPYC, Intel Xeon)."]}